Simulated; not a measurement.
{"formula": "C2H2N10Rb2", "space_group": "P2_1/c", "property": "relaxed structure and formation energy", "method": {"name": "r²SCAN+rVV10", "program": "dft", "known_error": "On molecular and organic crystals with hydrogen in our tests, none with a Hubbard U, it put 14 formation energies 0.1 eV per atom below their measured enthalpies, and made volumes 5% too small, on average. Its competing phases and elements may have used any of our builds. Put on one zero, their energies agreed within 0.13 meV per atom in nine of ten, but about one magnetic run in fifty ended in another state."}, "notes": ["The hull is built from a list of measured and predicted phases of these elements, in the same method. Most of those were relaxed by a learned potential and then loosely by DFT, which in a few left the potential's cell as it was.", "An organic compound can lie far above the hull and still keep, since its bonds change only over high barriers.", "The groups are judged by their atoms' distances, and leave out bonds to metals.", "A label such as Rb1 counts that element's sites, in the structure's order.", "The formation energy is relative to bcc Rb, graphite, N₂ molecules and H₂ molecules.", "Our list of phases has no other structure of this formula, so none was compared.", "The gap in r²SCAN+rVV10 is typically 20 to 30% too narrow, by our tests."], "structure": {"cell": {"a": 6.319, "b": 20.601, "c": 7.341, "beta": 122.3}, "sites": [["Rb", "4e", 0.0879, 0.0737, 0.3314], ["Rb", "4e", 0.1943, 0.6318, 0.7864], ["C", "4e", 0.4017, 0.2189, 0.1784], ["C", "4e", 0.4719, 0.0729, 0.1253], ["N", "4e", 0.0529, 0.2452, 0.1337], ["N", "4e", 0.1748, 0.2015, 0.6492], ["N", "4e", 0.1924, 0.1933, 0.1521], ["N", "4e", 0.2678, 0.0393, 0.9847], ["N", "4e", 0.2826, 0.5149, 0.593], ["N", "4e", 0.3923, 0.5429, 0.1843], ["N", "4e", 0.3946, 0.6822, 0.287], ["N", "4e", 0.3977, 0.2164, 0.6765], ["N", "4e", 0.4572, 0.6292, 0.4313], ["N", "4e", 0.481, 0.5127, 0.7877], ["H", "4e", 0.2627, 0.7099, 0.2892], ["H", "4e", 0.4125, 0.1421, 0.9139]], "relaxed_in": "r²SCAN+rVV10", "before_relaxation": {"source": "a measured one from the Crystallography Open Database", "space_group": "P2_1/c", "cell": {"a": 6.509, "b": 20.393, "c": 7.465, "beta": 122.74}, "sites": [["Rb", "4e", 0.0858, 0.074, 0.3257], ["Rb", "4e", 0.1859, 0.6323, 0.7851], ["C", "4e", 0.4002, 0.2202, 0.1848], ["C", "4e", 0.4817, 0.0718, 0.1374], ["N", "4e", 0.0524, 0.2483, 0.1177], ["N", "4e", 0.1757, 0.1979, 0.6371], ["N", "4e", 0.1917, 0.195, 0.1485], ["N", "4e", 0.2756, 0.0405, 0.9972], ["N", "4e", 0.2872, 0.5158, 0.5993], ["N", "4e", 0.3819, 0.5394, 0.1789], ["N", "4e", 0.3958, 0.682, 0.2631], ["N", "4e", 0.4, 0.2143, 0.6791], ["N", "4e", 0.4411, 0.6296, 0.4082], ["N", "4e", 0.4876, 0.5163, 0.7905], ["H", "4e", 0.281, 0.7066, 0.25], ["H", "4e", 0.474, 0.1418, 0.976]]}}, "values": {"formation_energy_eV_per_atom": -0.096, "energy_above_hull_meV_per_atom": 183, "cohesive_energy_eV_per_atom": 4.45, "band_gap_eV": 4.53, "gap_is_direct": false, "least_direct_gap_eV": 4.59, "density_g_per_cm3": 2.77, "volume_Å3_per_atom": 12.62, "magnetic_order": "none", "covalent_groups_of_non_metals_per_formula_unit": {"C2H2N10": 1}, "dimensions_of_bonding": 3, "is_polar": false, "nearest_neighbours_Å": {"N–H": 1.02, "N–N": 1.3, "C–N": 1.33, "Rb–N": 2.95}, "neighbours": {"Rb1": "13 N at 2.95 to 3.49 Å [2 more N at 3.69 to 3.78 Å]", "Rb2": "9 N at 2.98 to 3.35 Å [1 more N at 3.50 Å]", "C1 and C2": "3 N at 1.33 to 1.39 Å", "N1": "2 N at 1.31 and 1.35 Å (109° apart) and 1 Rb at 3.19 Å", "N2": "2 N at 1.31 and 1.35 Å (110° apart) and 2 Rb at 2.98 and 3.36 Å", "N3 and N4": "1 C at 1.34 Å, 1 N at 1.34 to 1.35 Å (C–N–N 104°) and 2 Rb at 3.03 to 3.21 Å", "N5 and N10": "2 N at 1.30 to 1.35 Å (110° apart) and 3 Rb at 2.95 to 3.21 Å", "N6": "1 C at 1.34 Å, 1 N at 1.35 Å (C–N–N 104°) and 3 Rb (1 at 3.04, 1 at 3.09 and 1 at 3.29 Å)", "N7 and N9": "1 H at 1.02 Å, 1 C at 1.39 Å, 1 N at 1.42 Å (C–N–N 115°) and 1 Rb at 3.13 to 3.35 Å", "N8": "1 C at 1.33 Å, 1 N at 1.35 Å (C–N–N 104°) and 1 Rb at 3.00 Å", "H1": "1 N at 1.02 Å, facing 1 N at 2.46 Å (N–H···N 160°)", "H2": "1 N at 1.02 Å, facing 1 N at 2.10 Å (N–H···N 159°)"}, "shortest_distances_of_other_pairs_Å": {"Rb–C": 3.34}, "lowest_mixture_of_other_formulas": [{"formula": "N2", "space_group": "P4_2/mnm", "share_of_atoms": 0.375, "formation_energy_eV_per_atom": -0.047, "structure_is_from": "the Materials Project"}, {"formula": "C3H6N6", "space_group": "P2_1/c", "share_of_atoms": 0.312, "formation_energy_eV_per_atom": -0.23}, {"formula": "Rb2CN2", "space_group": "C2/m", "share_of_atoms": 0.312, "formation_energy_eV_per_atom": -0.605, "structure_is_from": "the Materials Project"}], "energy_above_that_mixture_meV_per_atom": 183}, "measured": ["The calculation began from the structure of COD 7051664 (doi:10.1039/b818927g).", "Measured: volume 13.02 Å³/atom (100 K, diffraction)."], "notes_on_the_results": {"notes": ["DFT reaches this structure both by itself and after a learned potential has taken the relaxation's first steps. No distortion of lower symmetry was looked for, except any that an order of spins or orbitals brings, so the crystal may be unstable against one.", "No moments survive from a start with parallel spins.", "The band gap is indirect, from the zone-boundary point k = (0, 0.5, 0.5) to Γ. The least direct gap lies at the zone-boundary point k = (0.5, 0, 0). Here k is in the reciprocal axes of the conventional cell."]}, "run_times": {"relaxation_and_ground_state": ["The learned potential PET-MAD, first guess at the structure, which DFT may not use (64 atoms): 66 s on 4 vCPUs (AMD EPYC).", "r²SCAN+rVV10 single point, 3 runs (64 atoms): from 16 s (12 k-points, spin-polarised) to 25 s (60 k-points) on 16 vCPUs (AMD EPYC), summing to 60 s.", "r²SCAN+rVV10 relaxation, 2 runs (64 atoms): 30 s (9 k-points, 13 steps) and 33 s (12 k-points, 11 steps) on 16 vCPUs (AMD EPYC).", "r²SCAN+rVV10 single point with band energies, 3 runs (64 atoms, 12 k-points): from 15 s (bands at 10 k-points) to 35 s (bands at 52 k-points) on 16 vCPUs (AMD EPYC), summing to 80 s.", "Together these used 59 vCPU-minutes."]}}